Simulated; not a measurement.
{"series": "X• + H₂ → X–H + H (X is the site's own atom), at the dangling bond that H106 leaves in a stack of SiO₂ on relaxed Si₀.₇₅Ge₀.₂₅(001), and in stacks of the same bonding, by the channel's share of Ge", "what_changes": "the channel's share of Ge", "about": "These values are gathered from the members' own records, and the series may have further members that aren't given here. A pair of members is compared in the methods that have both. The methods disagree on it if two put it in opposite orders, each by more than any stated margin, and it's otherwise too close to tell if one is within that margin. Signs are counted likewise. A percentage is null where the mean size is within the margin. Agreement between methods doesn't show that they're right.", "quantities": [{"quantity": "the barrier from the start, in eV", "methods_and_checks": [{"for": ["25%: a dangling bond on Ge, backed by two Si and one Ge, with Si₀.₇₅Ge₀.₂₅"], "about": "Plane-wave PAW DFT, with waves that fade out about a cutoff of 510 eV and end at 561, the one k-point (¼, ¼, ¼) and 0.01 eV of Gaussian smearing. A learned potential proposed each route, and r²SCAN and HSE06 each relaxed its ends and its elastic band, unless a member's note says otherwise. The other hybrids are single points on HSE06's path, and the other functionals on r²SCAN's. Each member has its own lowest route, so the partner atoms can differ, as well as what the series changes. A route has a start and an end. Each is this route's own local minimum, with the reactants or the products side by side, and their lowest form can lie well under it. A site alone was relaxed once from the clean stack's structure, with no search for lower forms. Against 10 measured activation energies of H₂'s reaction with dangling bonds and of the H's loss, with zero-point terms, HSE06 was 0.35 eV off on average (16% of their size). That missed our marks, but beat predicting no change between like cases. The others' mean misses were: HISS 0.36 eV (17%), r²SCAN 0.39 eV (18%). At the Si and Ge of a channel, its barriers counted from H₂ in the gas were on average 0.33 eV too low (21%), and its energies to free an H atom 0.48 eV too high (18%). Some of the measured barriers count from H₂ dissolved in the oxide, which could move that first error by 0.1 eV (6%) either way. Those are all in Si, SiGe, SiC or SiO₂, and no other material's, passivant's or step's energy was checked. On SiO₂ on relaxed Si₀.₇₅Ge₀.₂₅(001): The alloy's order has two planes of pure Si and two of half Ge in turn, which a trend with depth will follow."}, {"for": ["50%: a dangling bond on Ge, backed by two Si and one Ge, with Si₀.₅Ge₀.₅"], "about": "Plane-wave PAW DFT, with waves that fade out about a cutoff of 510 eV and end at 561, the one k-point (¼, ¼, ¼) and 0.01 eV of Gaussian smearing. A learned potential proposed each route, and r²SCAN and HSE06 each relaxed its ends and its elastic band, unless a member's note says otherwise. The other hybrids are single points on HSE06's path, and the other functionals on r²SCAN's. Each member has its own lowest route, so the partner atoms can differ, as well as what the series changes. A route has a start and an end. Each is this route's own local minimum, with the reactants or the products side by side, and their lowest form can lie well under it. A site alone was relaxed once from the clean stack's structure, with no search for lower forms. Against 10 measured activation energies of H₂'s reaction with dangling bonds and of the H's loss, with zero-point terms, HSE06 was 0.35 eV off on average (16% of their size). That missed our marks, but beat predicting no change between like cases. The others' mean misses were: HISS 0.36 eV (17%), r²SCAN 0.39 eV (18%). At the Si and Ge of a channel, its barriers counted from H₂ in the gas were on average 0.33 eV too low (21%), and its energies to free an H atom 0.48 eV too high (18%). Some of the measured barriers count from H₂ dissolved in the oxide, which could move that first error by 0.1 eV (6%) either way. Those are all in Si, SiGe, SiC or SiO₂, and no other material's, passivant's or step's energy was checked."}, {"for": ["75%: a dangling bond on Ge, backed by two Si and one Ge, with Si₀.₂₅Ge₀.₇₅"], "about": "Plane-wave PAW DFT, with waves that fade out about a cutoff of 510 eV and end at 561, the one k-point (¼, ¼, ¼) and 0.01 eV of Gaussian smearing. A learned potential proposed each route, and r²SCAN and HSE06 each relaxed its ends and its elastic band, unless a member's note says otherwise. The other hybrids are single points on HSE06's path, and the other functionals on r²SCAN's. Each member has its own lowest route, so the partner atoms can differ, as well as what the series changes. A route has a start and an end. Each is this route's own local minimum, with the reactants or the products side by side, and their lowest form can lie well under it. A site alone was relaxed once from the clean stack's structure, with no search for lower forms. Against 10 measured activation energies of H₂'s reaction with dangling bonds and of the H's loss, with zero-point terms, HSE06 was 0.35 eV off on average (16% of their size). That missed our marks, but beat predicting no change between like cases. The others' mean misses were: HISS 0.36 eV (17%), r²SCAN 0.39 eV (18%). At the Si and Ge of a channel, its barriers counted from H₂ in the gas were on average 0.33 eV too low (21%), and its energies to free an H atom 0.48 eV too high (18%). Some of the measured barriers count from H₂ dissolved in the oxide, which could move that first error by 0.1 eV (6%) either way. Those are all in Si, SiGe, SiC or SiO₂, and no other material's, passivant's or step's energy was checked. On SiO₂ on relaxed Si₀.₂₅Ge₀.₇₅(001): The alloy's order has two planes of pure Ge and two of half Ge in turn, which a trend with depth will follow."}], "members": [{"member": "25%: a dangling bond on Ge, backed by two Si and one Ge, with Si₀.₇₅Ge₀.₂₅", "note": "In HSE06 and r²SCAN the H that is given off ends bonded to Si101, and not as a free atom. In HSE06 and r²SCAN the program warned that an end may lie above its minimum, which would make the barrier from it too low.", "HSE06": 1.24, "HISS": 1.35, "LC-ωPBE": 1.39, "r²SCAN": 1.27, "r²SCAN+rVV10": 1.26, "RPBE": 1.26}, {"member": "50%: a dangling bond on Ge, backed by two Si and one Ge, with Si₀.₅Ge₀.₅", "note": "In HSE06 and r²SCAN the H that is given off ends bonded to Si105, and not as a free atom.", "HSE06": 1.39, "HISS": 1.35, "LC-ωPBE": 1.31, "r²SCAN": 1.37, "r²SCAN+rVV10": 1.36, "RPBE": 1.59}, {"member": "75%: a dangling bond on Ge, backed by two Si and one Ge, with Si₀.₂₅Ge₀.₇₅", "note": "In HSE06 and r²SCAN the H that is given off ends bonded to Si97, and not as a free atom.", "HSE06": 0.75, "HISS": 0.89, "LC-ωPBE": 1.09, "r²SCAN": 0.65, "r²SCAN+rVV10": 0.66, "RPBE": 0.66}], "agreement": {"margin": 0.05, "all methods": {"on_each_member's_sign": {"agree": 3, "disagree": 0}, "on_each_pair's_order": {"agree": 2, "disagree": 1}}, "HISS against HSE06": {"on_each_member's_sign": {"agree": 3, "disagree": 0}, "on_each_pair's_order": {"agree": 2, "disagree": 0, "too_close_to_tell": 1}, "mean_difference": 0.07, "mean_absolute_difference_as_percent_of_the_mean_size": 8.6, "mean_absolute_difference_in_changes_between_members_as_percent_of_their_mean_size": 28.1}, "LC-ωPBE against HSE06": {"on_each_member's_sign": {"agree": 3, "disagree": 0}, "on_each_pair's_order": {"agree": 2, "disagree": 1}, "mean_difference": 0.137, "mean_absolute_difference_as_percent_of_the_mean_size": 16.9, "mean_absolute_difference_in_changes_between_members_as_percent_of_their_mean_size": 65.6}, "r²SCAN against HSE06": {"on_each_member's_sign": {"agree": 3, "disagree": 0}, "on_each_pair's_order": {"agree": 3, "disagree": 0}, "mean_difference": -0.03, "mean_absolute_difference_as_percent_of_the_mean_size": 4.4, "mean_absolute_difference_in_changes_between_members_as_percent_of_their_mean_size": 20.3}, "r²SCAN+rVV10 against HSE06": {"on_each_member's_sign": {"agree": 3, "disagree": 0}, "on_each_pair's_order": {"agree": 3, "disagree": 0}, "mean_difference": -0.0333, "mean_absolute_difference_as_percent_of_the_mean_size": 4.1, "mean_absolute_difference_in_changes_between_members_as_percent_of_their_mean_size": 17.2}, "RPBE against HSE06": {"on_each_member's_sign": {"agree": 3, "disagree": 0}, "on_each_pair's_order": {"agree": 3, "disagree": 0}, "mean_difference": 0.0433, "mean_absolute_difference_as_percent_of_the_mean_size": 9.2, "mean_absolute_difference_in_changes_between_members_as_percent_of_their_mean_size": 45.3}}}, {"quantity": "the reverse barrier, in eV", "methods_and_checks": [{"for": ["25%: a dangling bond on Ge, backed by two Si and one Ge, with Si₀.₇₅Ge₀.₂₅"], "about": "Plane-wave PAW DFT, with waves that fade out about a cutoff of 510 eV and end at 561, the one k-point (¼, ¼, ¼) and 0.01 eV of Gaussian smearing. A learned potential proposed each route, and r²SCAN and HSE06 each relaxed its ends and its elastic band, unless a member's note says otherwise. The other hybrids are single points on HSE06's path, and the other functionals on r²SCAN's. Each member has its own lowest route, so the partner atoms can differ, as well as what the series changes. A route has a start and an end. Each is this route's own local minimum, with the reactants or the products side by side, and their lowest form can lie well under it. A site alone was relaxed once from the clean stack's structure, with no search for lower forms. Against 10 measured activation energies of H₂'s reaction with dangling bonds and of the H's loss, with zero-point terms, HSE06 was 0.35 eV off on average (16% of their size). That missed our marks, but beat predicting no change between like cases. The others' mean misses were: HISS 0.36 eV (17%), r²SCAN 0.39 eV (18%). At the Si and Ge of a channel, its barriers counted from H₂ in the gas were on average 0.33 eV too low (21%), and its energies to free an H atom 0.48 eV too high (18%). Some of the measured barriers count from H₂ dissolved in the oxide, which could move that first error by 0.1 eV (6%) either way. Those are all in Si, SiGe, SiC or SiO₂, and no other material's, passivant's or step's energy was checked. On SiO₂ on relaxed Si₀.₇₅Ge₀.₂₅(001): The alloy's order has two planes of pure Si and two of half Ge in turn, which a trend with depth will follow."}, {"for": ["50%: a dangling bond on Ge, backed by two Si and one Ge, with Si₀.₅Ge₀.₅"], "about": "Plane-wave PAW DFT, with waves that fade out about a cutoff of 510 eV and end at 561, the one k-point (¼, ¼, ¼) and 0.01 eV of Gaussian smearing. A learned potential proposed each route, and r²SCAN and HSE06 each relaxed its ends and its elastic band, unless a member's note says otherwise. The other hybrids are single points on HSE06's path, and the other functionals on r²SCAN's. Each member has its own lowest route, so the partner atoms can differ, as well as what the series changes. A route has a start and an end. Each is this route's own local minimum, with the reactants or the products side by side, and their lowest form can lie well under it. A site alone was relaxed once from the clean stack's structure, with no search for lower forms. Against 10 measured activation energies of H₂'s reaction with dangling bonds and of the H's loss, with zero-point terms, HSE06 was 0.35 eV off on average (16% of their size). That missed our marks, but beat predicting no change between like cases. The others' mean misses were: HISS 0.36 eV (17%), r²SCAN 0.39 eV (18%). At the Si and Ge of a channel, its barriers counted from H₂ in the gas were on average 0.33 eV too low (21%), and its energies to free an H atom 0.48 eV too high (18%). Some of the measured barriers count from H₂ dissolved in the oxide, which could move that first error by 0.1 eV (6%) either way. Those are all in Si, SiGe, SiC or SiO₂, and no other material's, passivant's or step's energy was checked."}], "members": [{"member": "25%: a dangling bond on Ge, backed by two Si and one Ge, with Si₀.₇₅Ge₀.₂₅", "note": "In HSE06 and r²SCAN the H that is given off ends bonded to Si101, and not as a free atom. In HSE06 and r²SCAN the program warned that an end may lie above its minimum, which would make the barrier from it too low.", "HSE06": 0.48, "HISS": 0.54, "LC-ωPBE": 0.56, "r²SCAN": 0.52, "r²SCAN+rVV10": 0.51, "RPBE": 0.42}, {"member": "50%: a dangling bond on Ge, backed by two Si and one Ge, with Si₀.₅Ge₀.₅", "note": "In HSE06 and r²SCAN the H that is given off ends bonded to Si105, and not as a free atom.", "HSE06": 1.23, "HISS": 1.26, "LC-ωPBE": 1.25, "r²SCAN": 1.2, "r²SCAN+rVV10": 1.17, "RPBE": 1.21}], "agreement": {"margin": 0.05, "all methods": {"on_each_member's_sign": {"agree": 2, "disagree": 0}, "on_each_pair's_order": {"agree": 1, "disagree": 0}}, "HISS against HSE06": {"on_each_member's_sign": {"agree": 2, "disagree": 0}, "on_each_pair's_order": {"agree": 1, "disagree": 0}, "mean_difference": 0.045, "mean_absolute_difference_as_percent_of_the_mean_size": 5.3, "mean_absolute_difference_in_changes_between_members_as_percent_of_their_mean_size": 4.0}, "LC-ωPBE against HSE06": {"on_each_member's_sign": {"agree": 2, "disagree": 0}, "on_each_pair's_order": {"agree": 1, "disagree": 0}, "mean_difference": 0.05, "mean_absolute_difference_as_percent_of_the_mean_size": 5.8, "mean_absolute_difference_in_changes_between_members_as_percent_of_their_mean_size": 8.0}, "r²SCAN against HSE06": {"on_each_member's_sign": {"agree": 2, "disagree": 0}, "on_each_pair's_order": {"agree": 1, "disagree": 0}, "mean_difference": 0.005, "mean_absolute_difference_as_percent_of_the_mean_size": 4.1, "mean_absolute_difference_in_changes_between_members_as_percent_of_their_mean_size": 9.3}, "r²SCAN+rVV10 against HSE06": {"on_each_member's_sign": {"agree": 2, "disagree": 0}, "on_each_pair's_order": {"agree": 1, "disagree": 0}, "mean_difference": -0.015, "mean_absolute_difference_as_percent_of_the_mean_size": 5.3, "mean_absolute_difference_in_changes_between_members_as_percent_of_their_mean_size": 12.0}, "RPBE against HSE06": {"on_each_member's_sign": {"agree": 2, "disagree": 0}, "on_each_pair's_order": {"agree": 1, "disagree": 0}, "mean_difference": -0.04, "mean_absolute_difference_as_percent_of_the_mean_size": 4.7, "mean_absolute_difference_in_changes_between_members_as_percent_of_their_mean_size": 5.3}}}, {"quantity": "the reaction energy, in eV", "methods_and_checks": [{"for": ["25%: a dangling bond on Ge, backed by two Si and one Ge, with Si₀.₇₅Ge₀.₂₅"], "about": "Plane-wave PAW DFT, with waves that fade out about a cutoff of 510 eV and end at 561, the one k-point (¼, ¼, ¼) and 0.01 eV of Gaussian smearing. A learned potential proposed each route, and r²SCAN and HSE06 each relaxed its ends and its elastic band, unless a member's note says otherwise. The other hybrids are single points on HSE06's path, and the other functionals on r²SCAN's. Each member has its own lowest route, so the partner atoms can differ, as well as what the series changes. A route has a start and an end. Each is this route's own local minimum, with the reactants or the products side by side, and their lowest form can lie well under it. A site alone was relaxed once from the clean stack's structure, with no search for lower forms. Against 10 measured activation energies of H₂'s reaction with dangling bonds and of the H's loss, with zero-point terms, HSE06 was 0.35 eV off on average (16% of their size). That missed our marks, but beat predicting no change between like cases. The others' mean misses were: HISS 0.36 eV (17%), r²SCAN 0.39 eV (18%). At the Si and Ge of a channel, its barriers counted from H₂ in the gas were on average 0.33 eV too low (21%), and its energies to free an H atom 0.48 eV too high (18%). Some of the measured barriers count from H₂ dissolved in the oxide, which could move that first error by 0.1 eV (6%) either way. Those are all in Si, SiGe, SiC or SiO₂, and no other material's, passivant's or step's energy was checked. On SiO₂ on relaxed Si₀.₇₅Ge₀.₂₅(001): The alloy's order has two planes of pure Si and two of half Ge in turn, which a trend with depth will follow."}, {"for": ["50%: a dangling bond on Ge, backed by two Si and one Ge, with Si₀.₅Ge₀.₅"], "about": "Plane-wave PAW DFT, with waves that fade out about a cutoff of 510 eV and end at 561, the one k-point (¼, ¼, ¼) and 0.01 eV of Gaussian smearing. A learned potential proposed each route, and r²SCAN and HSE06 each relaxed its ends and its elastic band, unless a member's note says otherwise. The other hybrids are single points on HSE06's path, and the other functionals on r²SCAN's. Each member has its own lowest route, so the partner atoms can differ, as well as what the series changes. A route has a start and an end. Each is this route's own local minimum, with the reactants or the products side by side, and their lowest form can lie well under it. A site alone was relaxed once from the clean stack's structure, with no search for lower forms. Against 10 measured activation energies of H₂'s reaction with dangling bonds and of the H's loss, with zero-point terms, HSE06 was 0.35 eV off on average (16% of their size). That missed our marks, but beat predicting no change between like cases. The others' mean misses were: HISS 0.36 eV (17%), r²SCAN 0.39 eV (18%). At the Si and Ge of a channel, its barriers counted from H₂ in the gas were on average 0.33 eV too low (21%), and its energies to free an H atom 0.48 eV too high (18%). Some of the measured barriers count from H₂ dissolved in the oxide, which could move that first error by 0.1 eV (6%) either way. Those are all in Si, SiGe, SiC or SiO₂, and no other material's, passivant's or step's energy was checked."}], "members": [{"member": "25%: a dangling bond on Ge, backed by two Si and one Ge, with Si₀.₇₅Ge₀.₂₅", "note": "In HSE06 and r²SCAN the H that is given off ends bonded to Si101, and not as a free atom. In HSE06 and r²SCAN the program warned that an end may lie above its minimum, which would make the barrier from it too low.", "HSE06": 0.77, "HISS": 0.81, "LC-ωPBE": 0.83, "r²SCAN": 0.75, "r²SCAN+rVV10": 0.76, "RPBE": 0.84}, {"member": "50%: a dangling bond on Ge, backed by two Si and one Ge, with Si₀.₅Ge₀.₅", "note": "In HSE06 and r²SCAN the H that is given off ends bonded to Si105, and not as a free atom.", "HSE06": 0.16, "HISS": 0.09, "LC-ωPBE": 0.05, "r²SCAN": 0.17, "r²SCAN+rVV10": 0.18, "RPBE": 0.38}], "agreement": {"margin": 0.05, "all methods": {"on_each_member's_sign": {"agree": 1, "disagree": 0, "too_close_to_tell": 1}, "on_each_pair's_order": {"agree": 1, "disagree": 0}}, "HISS against HSE06": {"on_each_member's_sign": {"agree": 2, "disagree": 0}, "on_each_pair's_order": {"agree": 1, "disagree": 0}, "mean_difference": -0.015, "mean_absolute_difference_as_percent_of_the_mean_size": 11.8, "mean_absolute_difference_in_changes_between_members_as_percent_of_their_mean_size": 18.0}, "LC-ωPBE against HSE06": {"on_each_member's_sign": {"agree": 1, "disagree": 0, "too_close_to_tell": 1}, "on_each_pair's_order": {"agree": 1, "disagree": 0}, "mean_difference": -0.025, "mean_absolute_difference_as_percent_of_the_mean_size": 18.3, "mean_absolute_difference_in_changes_between_members_as_percent_of_their_mean_size": 27.9}, "r²SCAN against HSE06": {"on_each_member's_sign": {"agree": 2, "disagree": 0}, "on_each_pair's_order": {"agree": 1, "disagree": 0}, "mean_difference": -0.005, "mean_absolute_difference_as_percent_of_the_mean_size": 3.2, "mean_absolute_difference_in_changes_between_members_as_percent_of_their_mean_size": 4.9}, "r²SCAN+rVV10 against HSE06": {"on_each_member's_sign": {"agree": 2, "disagree": 0}, "on_each_pair's_order": {"agree": 1, "disagree": 0}, "mean_difference": 0.005, "mean_absolute_difference_as_percent_of_the_mean_size": 3.2, "mean_absolute_difference_in_changes_between_members_as_percent_of_their_mean_size": 4.9}, "RPBE against HSE06": {"on_each_member's_sign": {"agree": 2, "disagree": 0}, "on_each_pair's_order": {"agree": 1, "disagree": 0}, "mean_difference": 0.145, "mean_absolute_difference_as_percent_of_the_mean_size": 31.2, "mean_absolute_difference_in_changes_between_members_as_percent_of_their_mean_size": 24.6}}}, {"quantity": "the top's height over the separated reactants, with the site neutral, any molecule in the gas and any carrier at the band edge of the material that each member names, in eV", "methods_and_checks": [{"for": ["25%: a dangling bond on Ge, backed by two Si and one Ge, with Si₀.₇₅Ge₀.₂₅"], "about": "Plane-wave PAW DFT, with waves that fade out about a cutoff of 510 eV and end at 561, the one k-point (¼, ¼, ¼) and 0.01 eV of Gaussian smearing. A learned potential proposed each route, and r²SCAN and HSE06 each relaxed its ends and its elastic band, unless a member's note says otherwise. The other hybrids are single points on HSE06's path, and the other functionals on r²SCAN's. Each member has its own lowest route, so the partner atoms can differ, as well as what the series changes. A route has a start and an end. Each is this route's own local minimum, with the reactants or the products side by side, and their lowest form can lie well under it. A site alone was relaxed once from the clean stack's structure, with no search for lower forms. Against 10 measured activation energies of H₂'s reaction with dangling bonds and of the H's loss, with zero-point terms, HSE06 was 0.35 eV off on average (16% of their size). That missed our marks, but beat predicting no change between like cases. The others' mean misses were: HISS 0.36 eV (17%), r²SCAN 0.39 eV (18%). At the Si and Ge of a channel, its barriers counted from H₂ in the gas were on average 0.33 eV too low (21%), and its energies to free an H atom 0.48 eV too high (18%). Some of the measured barriers count from H₂ dissolved in the oxide, which could move that first error by 0.1 eV (6%) either way. Those are all in Si, SiGe, SiC or SiO₂, and no other material's, passivant's or step's energy was checked. On SiO₂ on relaxed Si₀.₇₅Ge₀.₂₅(001): The alloy's order has two planes of pure Si and two of half Ge in turn, which a trend with depth will follow."}, {"for": ["50%: a dangling bond on Ge, backed by two Si and one Ge, with Si₀.₅Ge₀.₅"], "about": "Plane-wave PAW DFT, with waves that fade out about a cutoff of 510 eV and end at 561, the one k-point (¼, ¼, ¼) and 0.01 eV of Gaussian smearing. A learned potential proposed each route, and r²SCAN and HSE06 each relaxed its ends and its elastic band, unless a member's note says otherwise. The other hybrids are single points on HSE06's path, and the other functionals on r²SCAN's. Each member has its own lowest route, so the partner atoms can differ, as well as what the series changes. A route has a start and an end. Each is this route's own local minimum, with the reactants or the products side by side, and their lowest form can lie well under it. A site alone was relaxed once from the clean stack's structure, with no search for lower forms. Against 10 measured activation energies of H₂'s reaction with dangling bonds and of the H's loss, with zero-point terms, HSE06 was 0.35 eV off on average (16% of their size). That missed our marks, but beat predicting no change between like cases. The others' mean misses were: HISS 0.36 eV (17%), r²SCAN 0.39 eV (18%). At the Si and Ge of a channel, its barriers counted from H₂ in the gas were on average 0.33 eV too low (21%), and its energies to free an H atom 0.48 eV too high (18%). Some of the measured barriers count from H₂ dissolved in the oxide, which could move that first error by 0.1 eV (6%) either way. Those are all in Si, SiGe, SiC or SiO₂, and no other material's, passivant's or step's energy was checked."}, {"for": ["75%: a dangling bond on Ge, backed by two Si and one Ge, with Si₀.₂₅Ge₀.₇₅"], "about": "Plane-wave PAW DFT, with waves that fade out about a cutoff of 510 eV and end at 561, the one k-point (¼, ¼, ¼) and 0.01 eV of Gaussian smearing. A learned potential proposed each route, and r²SCAN and HSE06 each relaxed its ends and its elastic band, unless a member's note says otherwise. The other hybrids are single points on HSE06's path, and the other functionals on r²SCAN's. Each member has its own lowest route, so the partner atoms can differ, as well as what the series changes. A route has a start and an end. Each is this route's own local minimum, with the reactants or the products side by side, and their lowest form can lie well under it. A site alone was relaxed once from the clean stack's structure, with no search for lower forms. Against 10 measured activation energies of H₂'s reaction with dangling bonds and of the H's loss, with zero-point terms, HSE06 was 0.35 eV off on average (16% of their size). That missed our marks, but beat predicting no change between like cases. The others' mean misses were: HISS 0.36 eV (17%), r²SCAN 0.39 eV (18%). At the Si and Ge of a channel, its barriers counted from H₂ in the gas were on average 0.33 eV too low (21%), and its energies to free an H atom 0.48 eV too high (18%). Some of the measured barriers count from H₂ dissolved in the oxide, which could move that first error by 0.1 eV (6%) either way. Those are all in Si, SiGe, SiC or SiO₂, and no other material's, passivant's or step's energy was checked. On SiO₂ on relaxed Si₀.₂₅Ge₀.₇₅(001): The alloy's order has two planes of pure Ge and two of half Ge in turn, which a trend with depth will follow."}], "members": [{"member": "25%: a dangling bond on Ge, backed by two Si and one Ge, with Si₀.₇₅Ge₀.₂₅", "note": "In HSE06 and r²SCAN the H that is given off ends bonded to Si101, and not as a free atom. In HSE06 and r²SCAN the program warned that an end may lie above its minimum, which would make the barrier from it too low.", "HSE06": 1.3, "HISS": 1.39, "LC-ωPBE": 1.46, "r²SCAN": 1.27, "r²SCAN+rVV10": 1.17, "RPBE": 1.47}, {"member": "50%: a dangling bond on Ge, backed by two Si and one Ge, with Si₀.₅Ge₀.₅", "note": "In HSE06 and r²SCAN the H that is given off ends bonded to Si105, and not as a free atom.", "HSE06": 1.45, "HISS": 1.38, "LC-ωPBE": 1.36, "r²SCAN": 1.37, "r²SCAN+rVV10": 1.26, "RPBE": 1.79}, {"member": "75%: a dangling bond on Ge, backed by two Si and one Ge, with Si₀.₂₅Ge₀.₇₅", "note": "In HSE06 and r²SCAN the H that is given off ends bonded to Si97, and not as a free atom.", "HSE06": 0.8, "HISS": 0.92, "LC-ωPBE": 1.14, "r²SCAN": 0.65, "r²SCAN+rVV10": 0.56, "RPBE": 0.85}], "agreement": {"margin": 0.05, "all methods": {"on_each_member's_sign": {"agree": 3, "disagree": 0}, "on_each_pair's_order": {"agree": 2, "disagree": 1}}, "HISS against HSE06": {"on_each_member's_sign": {"agree": 3, "disagree": 0}, "on_each_pair's_order": {"agree": 2, "disagree": 0, "too_close_to_tell": 1}, "mean_difference": 0.0467, "mean_absolute_difference_as_percent_of_the_mean_size": 7.9, "mean_absolute_difference_in_changes_between_members_as_percent_of_their_mean_size": 29.2}, "LC-ωPBE against HSE06": {"on_each_member's_sign": {"agree": 3, "disagree": 0}, "on_each_pair's_order": {"agree": 2, "disagree": 1}, "mean_difference": 0.137, "mean_absolute_difference_as_percent_of_the_mean_size": 16.6, "mean_absolute_difference_in_changes_between_members_as_percent_of_their_mean_size": 66.2}, "r²SCAN against HSE06": {"on_each_member's_sign": {"agree": 3, "disagree": 0}, "on_each_pair's_order": {"agree": 3, "disagree": 0}, "mean_difference": -0.0867, "mean_absolute_difference_as_percent_of_the_mean_size": 7.3, "mean_absolute_difference_in_changes_between_members_as_percent_of_their_mean_size": 18.5}, "r²SCAN+rVV10 against HSE06": {"on_each_member's_sign": {"agree": 3, "disagree": 0}, "on_each_pair's_order": {"agree": 3, "disagree": 0}, "mean_difference": -0.187, "mean_absolute_difference_as_percent_of_the_mean_size": 15.8, "mean_absolute_difference_in_changes_between_members_as_percent_of_their_mean_size": 16.9}, "RPBE against HSE06": {"on_each_member's_sign": {"agree": 3, "disagree": 0}, "on_each_pair's_order": {"agree": 3, "disagree": 0}, "mean_difference": 0.187, "mean_absolute_difference_as_percent_of_the_mean_size": 15.8, "mean_absolute_difference_in_changes_between_members_as_percent_of_their_mean_size": 44.6}}}, {"quantity": "the reaction energy between the separated reactants and products, in eV", "methods_and_checks": [{"for": ["25%: a dangling bond on Ge, backed by two Si and one Ge, with Si₀.₇₅Ge₀.₂₅"], "about": "Plane-wave PAW DFT, with waves that fade out about a cutoff of 510 eV and end at 561, the one k-point (¼, ¼, ¼) and 0.01 eV of Gaussian smearing. A learned potential proposed each route, and r²SCAN and HSE06 each relaxed its ends and its elastic band, unless a member's note says otherwise. The other hybrids are single points on HSE06's path, and the other functionals on r²SCAN's. Each member has its own lowest route, so the partner atoms can differ, as well as what the series changes. A route has a start and an end. Each is this route's own local minimum, with the reactants or the products side by side, and their lowest form can lie well under it. A site alone was relaxed once from the clean stack's structure, with no search for lower forms. Against 10 measured activation energies of H₂'s reaction with dangling bonds and of the H's loss, with zero-point terms, HSE06 was 0.35 eV off on average (16% of their size). That missed our marks, but beat predicting no change between like cases. The others' mean misses were: HISS 0.36 eV (17%), r²SCAN 0.39 eV (18%). At the Si and Ge of a channel, its barriers counted from H₂ in the gas were on average 0.33 eV too low (21%), and its energies to free an H atom 0.48 eV too high (18%). Some of the measured barriers count from H₂ dissolved in the oxide, which could move that first error by 0.1 eV (6%) either way. Those are all in Si, SiGe, SiC or SiO₂, and no other material's, passivant's or step's energy was checked. On SiO₂ on relaxed Si₀.₇₅Ge₀.₂₅(001): The alloy's order has two planes of pure Si and two of half Ge in turn, which a trend with depth will follow."}, {"for": ["50%: a dangling bond on Ge, backed by two Si and one Ge, with Si₀.₅Ge₀.₅"], "about": "Plane-wave PAW DFT, with waves that fade out about a cutoff of 510 eV and end at 561, the one k-point (¼, ¼, ¼) and 0.01 eV of Gaussian smearing. A learned potential proposed each route, and r²SCAN and HSE06 each relaxed its ends and its elastic band, unless a member's note says otherwise. The other hybrids are single points on HSE06's path, and the other functionals on r²SCAN's. Each member has its own lowest route, so the partner atoms can differ, as well as what the series changes. A route has a start and an end. Each is this route's own local minimum, with the reactants or the products side by side, and their lowest form can lie well under it. A site alone was relaxed once from the clean stack's structure, with no search for lower forms. Against 10 measured activation energies of H₂'s reaction with dangling bonds and of the H's loss, with zero-point terms, HSE06 was 0.35 eV off on average (16% of their size). That missed our marks, but beat predicting no change between like cases. The others' mean misses were: HISS 0.36 eV (17%), r²SCAN 0.39 eV (18%). At the Si and Ge of a channel, its barriers counted from H₂ in the gas were on average 0.33 eV too low (21%), and its energies to free an H atom 0.48 eV too high (18%). Some of the measured barriers count from H₂ dissolved in the oxide, which could move that first error by 0.1 eV (6%) either way. Those are all in Si, SiGe, SiC or SiO₂, and no other material's, passivant's or step's energy was checked."}, {"for": ["75%: a dangling bond on Ge, backed by two Si and one Ge, with Si₀.₂₅Ge₀.₇₅"], "about": "Plane-wave PAW DFT, with waves that fade out about a cutoff of 510 eV and end at 561, the one k-point (¼, ¼, ¼) and 0.01 eV of Gaussian smearing. A learned potential proposed each route, and r²SCAN and HSE06 each relaxed its ends and its elastic band, unless a member's note says otherwise. The other hybrids are single points on HSE06's path, and the other functionals on r²SCAN's. Each member has its own lowest route, so the partner atoms can differ, as well as what the series changes. A route has a start and an end. Each is this route's own local minimum, with the reactants or the products side by side, and their lowest form can lie well under it. A site alone was relaxed once from the clean stack's structure, with no search for lower forms. Against 10 measured activation energies of H₂'s reaction with dangling bonds and of the H's loss, with zero-point terms, HSE06 was 0.35 eV off on average (16% of their size). That missed our marks, but beat predicting no change between like cases. The others' mean misses were: HISS 0.36 eV (17%), r²SCAN 0.39 eV (18%). At the Si and Ge of a channel, its barriers counted from H₂ in the gas were on average 0.33 eV too low (21%), and its energies to free an H atom 0.48 eV too high (18%). Some of the measured barriers count from H₂ dissolved in the oxide, which could move that first error by 0.1 eV (6%) either way. Those are all in Si, SiGe, SiC or SiO₂, and no other material's, passivant's or step's energy was checked. On SiO₂ on relaxed Si₀.₂₅Ge₀.₇₅(001): The alloy's order has two planes of pure Ge and two of half Ge in turn, which a trend with depth will follow."}], "members": [{"member": "25%: a dangling bond on Ge, backed by two Si and one Ge, with Si₀.₇₅Ge₀.₂₅", "note": "In HSE06 and r²SCAN the H that is given off ends bonded to Si101, and not as a free atom. In HSE06 and r²SCAN the program warned that an end may lie above its minimum, which would make the barrier from it too low.", "HSE06": 1.27, "HISS": 1.19, "LC-ωPBE": 1.12, "r²SCAN": 1.36, "r²SCAN+rVV10": 1.33, "RPBE": 1.51}, {"member": "50%: a dangling bond on Ge, backed by two Si and one Ge, with Si₀.₅Ge₀.₅", "note": "In HSE06 and r²SCAN the H that is given off ends bonded to Si105, and not as a free atom.", "HSE06": 1.27, "HISS": 1.19, "LC-ωPBE": 1.12, "r²SCAN": 1.37, "r²SCAN+rVV10": 1.33, "RPBE": 1.5}, {"member": "75%: a dangling bond on Ge, backed by two Si and one Ge, with Si₀.₂₅Ge₀.₇₅", "note": "In HSE06 and r²SCAN the H that is given off ends bonded to Si97, and not as a free atom.", "HSE06": 1.28, "HISS": 1.2, "LC-ωPBE": 1.13, "r²SCAN": 1.38, "r²SCAN+rVV10": 1.35, "RPBE": 1.51}], "agreement": {"margin": 0.05, "all methods": {"on_each_member's_sign": {"agree": 3, "disagree": 0}, "on_each_pair's_order": {"agree": 0, "disagree": 0, "too_close_to_tell": 3}}, "HISS against HSE06": {"on_each_member's_sign": {"agree": 3, "disagree": 0}, "on_each_pair's_order": {"agree": 0, "disagree": 0, "too_close_to_tell": 3}, "mean_difference": -0.08, "mean_absolute_difference_as_percent_of_the_mean_size": 6.3, "mean_absolute_difference_in_changes_between_members_as_percent_of_their_mean_size": null}, "LC-ωPBE against HSE06": {"on_each_member's_sign": {"agree": 3, "disagree": 0}, "on_each_pair's_order": {"agree": 0, "disagree": 0, "too_close_to_tell": 3}, "mean_difference": -0.15, "mean_absolute_difference_as_percent_of_the_mean_size": 11.8, "mean_absolute_difference_in_changes_between_members_as_percent_of_their_mean_size": null}, "r²SCAN against HSE06": {"on_each_member's_sign": {"agree": 3, "disagree": 0}, "on_each_pair's_order": {"agree": 0, "disagree": 0, "too_close_to_tell": 3}, "mean_difference": 0.0967, "mean_absolute_difference_as_percent_of_the_mean_size": 7.6, "mean_absolute_difference_in_changes_between_members_as_percent_of_their_mean_size": null}, "r²SCAN+rVV10 against HSE06": {"on_each_member's_sign": {"agree": 3, "disagree": 0}, "on_each_pair's_order": {"agree": 0, "disagree": 0, "too_close_to_tell": 3}, "mean_difference": 0.0633, "mean_absolute_difference_as_percent_of_the_mean_size": 5.0, "mean_absolute_difference_in_changes_between_members_as_percent_of_their_mean_size": null}, "RPBE against HSE06": {"on_each_member's_sign": {"agree": 3, "disagree": 0}, "on_each_pair's_order": {"agree": 0, "disagree": 0, "too_close_to_tell": 3}, "mean_difference": 0.233, "mean_absolute_difference_as_percent_of_the_mean_size": 18.3, "mean_absolute_difference_in_changes_between_members_as_percent_of_their_mean_size": null}}}]}